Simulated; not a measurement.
{"material": "amorphous Si₀.₉Y₀.₁O₁.₉₅ on 4H-SiC", "family": "amorphous insulators on GaN and silicon carbide", "design": {"channel": "4H-SiC", "host": "Si", "guest": "Y", "share": 0.1, "nitrogen": 0}, "what": "one cell of amorphous Si₀.₉Y₀.₁O₁.₉₅", "formula": "Y4O76Si35", "method": "Quenched from the melt with the learned potential PET-MAD, which also gave the vibrations, and relaxed with its cell in r²SCAN (our DFT code). The gap with vibrations is from one snapshot, so its difference from the gap at rest is noisy. A gap is at Γ. It passes over one filled level for every 20 anions, and up to as many empty ones that are spread over fewer than ten atoms. The optical permittivity is from r²SCAN in VASP.", "check_against_measurements": {"summary": "Barriers for holes were compared with 18 photoemission values from three groups, mostly of simple oxides on GaN. A change of insulator within one group's values was 0.63 eV off, against 1.03 eV for predicting no change, but among the metal oxides alone it was hardly better than predicting no change. Barriers for electrons failed the same check (1.6 eV off, no better than no change), and oxynitrides, the interface's own dipole and the other properties are unchecked.", "properties": {"barrier for holes": {"bar": "missed, with an error in a change of 0.63 eV, where 0.5 was allowed and predicting no change gives 1.03", "least_change_taken_as_resolved": "0.65 eV"}}, "failed": {"barrier for electrons": "an error in a change of 1.63 eV, against a bar of 0.50 and 1.60 for predicting no change"}}, "known_limit": "Against 12 measured cases on GaN and SiC, ten of this method's conduction edges were within about 0.8 eV, as often high as low. MgO's was about 3 eV too low, and that of an oxide of Al and Ti 1.5 eV too high. So a change in the barrier for electrons between insulators was no better than predicting none.", "caveats": ["By our own rule, a cell is partly crystallised if its cations' strongest Bragg peak is over half a perfect crystal's. Glassy ones have 0.15 to 0.4 of it, and some lie between.", "The hybrid's gaps of these glasses can miss those of real films by about 2 eV either way. Silica's is 9.9 eV against a measured 8.9 (Afanas'ev and Stesmans, 2000), and MgO's barriers on GaN are 2.3 eV for holes and 0.1 for electrons, against a measured 1.2 and 2.8 (Supardan and colleagues, 2019)."], "quench_ps": 13.8, "partly_crystallised": false, "density_g_cm3": 2.553, "optical_permittivity_zz": 2.306, "gap_ev": {"r2scan": 5.034, "hse06": 6.127, "dielectric_dependent_pbe0": 8.718, "dielectric_dependent_pbe0_with_vibrations": 8.356}, "cations": {"Si": {"anions_around": 4.0, "median_bond_angstrom": 1.618}, "Y": {"anions_around": 6.0, "median_bond_angstrom": 2.286}}, "largest_force_left_ev_angstrom": 0.04, "structure_from_learned_potential": {"lattice_angstrom": [[11.833, 0.0, 0.0], [0.0, 11.833, 0.0], [0.0, 0.0, 11.833]], "sites_fractional": [["Y", 0.3184, 0.6043, 0.7024], ["Si", 0.9468, 0.9356, 0.1873], ["Si", 0.8757, 0.2869, 0.9638], ["Si", 0.7464, 0.2463, 0.4838], ["Si", 0.7028, 0.0812, 0.9077], ["O", 0.3382, 0.3324, 0.5351], ["O", 0.8676, 0.0023, 0.5479], ["O", 0.3761, 0.0779, 0.9335], ["Si", 0.7338, 0.8202, 0.9213], ["O", 0.2446, 0.8962, 0.99], ["O", 0.7069, 0.6054, 0.2135], ["O", 0.0947, 0.2985, 0.7773], ["Si", 0.2469, 0.4344, 0.4943], ["O", 0.0776, 0.9297, 0.5542], ["O", 0.4448, 0.2735, 0.0169], ["O", 0.3118, 0.4029, 0.1433], ["O", 0.6481, 0.0893, 0.2003], ["O", 0.5582, 0.6255, 0.0459], ["O", 0.9023, 0.653, 0.3031], ["Si", 0.1146, 0.7522, 0.7558], ["O", 0.4072, 0.8901, 0.8349], ["Si", 0.7264, 0.5669, 0.5685], ["Si", 0.8003, 0.5621, 0.3057], ["Si", 0.7709, 0.1072, 0.2627], ["O", 0.2063, 0.6919, 0.8309], ["O", 0.2241, 0.4703, 0.7749], ["Y", 0.0468, 0.5012, 0.868], ["O", 0.059, 0.5984, 0.004], ["O", 0.7999, 0.1749, 0.9256], ["Si", 0.3237, 0.3579, 0.2722], ["O", 0.2267, 0.8391, 0.419], ["Si", 0.8714, 0.7073, 0.7299], ["Si", 0.998, 0.0363, 0.5812], ["O", 0.6714, 0.4601, 0.6331], ["O", 0.6042, 0.5136, 0.8493], ["O", 0.1243, 0.4116, 0.5442], ["O", 0.6653, 0.8884, 0.5688], ["Si", 0.6433, 0.6938, 0.1315], ["O", 0.7118, 0.1841, 0.6012], ["Y", 0.1081, 0.7692, 0.0338], ["O", 0.3722, 0.801, 0.2641], ["Si", 0.597, 0.4281, 0.7422], ["O", 0.7565, 0.9555, 0.927], ["Si", 0.4928, 0.7948, 0.8001], ["Si", 0.2196, 0.3355, 0.8052], ["O", 0.8597, 0.8216, 0.6599], ["O", 0.828, 0.6019, 0.6548], ["O", 0.6392, 0.3261, 0.4405], ["O", 0.3192, 0.2626, 0.7477], ["Si", 0.7784, 0.3393, 0.1871], ["Si", 0.2475, 0.8554, 0.2824], ["O", 0.9509, 0.8538, 0.0819], ["O", 0.5142, 0.783, 0.437], ["O", 0.6438, 0.333, 0.2192], ["O", 0.4522, 0.3878, 0.3129], ["O", 0.0339, 0.7302, 0.4649], ["Si", 0.8025, 0.8838, 0.5521], ["O", 0.2419, 0.3378, 0.9431], ["O", 0.426, 0.094, 0.1477], ["O", 0.0529, 0.0495, 0.9379], ["O", 0.7195, 0.769, 0.0467], ["O", 0.1776, 0.7571, 0.631], ["O", 0.3008, 0.5517, 0.5358], ["O", 0.8342, 0.2163, 0.2115], ["O", 0.8273, 0.9891, 0.2316], ["O", 0.2934, 0.2221, 0.2706], ["O", 0.5813, 0.7797, 0.217], ["O", 0.0599, 0.8631, 0.8142], ["Si", 0.4036, 0.3037, 0.6494], ["Si", 0.4645, 0.1395, 0.0116], ["Si", 0.3075, 0.964, 0.8949], ["O", 0.9067, 0.377, 0.8689], ["O", 0.0065, 0.0559, 0.7195], ["O", 0.5928, 0.1048, 0.9894], ["O", 0.4821, 0.7866, 0.6619], ["O", 0.9901, 0.2359, 0.0291], ["O", 0.4975, 0.2043, 0.6412], ["Si", 0.5099, 0.5719, 0.9313], ["Si", 0.1314, 0.8141, 0.511], ["Si", 0.5265, 0.0801, 0.2554], ["Y", 0.0059, 0.3003, 0.6083], ["O", 0.6457, 0.0844, 0.7819], ["O", 0.464, 0.4235, 0.6985], ["O", 0.0032, 0.6662, 0.7494], ["O", 0.1651, 0.7908, 0.2021], ["O", 0.1976, 0.1424, 0.089], ["O", 0.6176, 0.8098, 0.8473], ["O", 0.7518, 0.1394, 0.3939], ["O", 0.4107, 0.4841, 0.9595], ["O", 0.2406, 0.4216, 0.3564], ["O", 0.2207, 0.01, 0.796], ["O", 0.8366, 0.4381, 0.2622], ["Si", 0.9368, 0.7644, 0.374], ["Si", 0.2777, 0.1108, 0.1946], ["Si", 0.5748, 0.7854, 0.5579], ["Si", 0.0852, 0.0007, 0.816], ["O", 0.5093, 0.1848, 0.3369], ["O", 0.0213, 0.0493, 0.1611], ["O", 0.9843, 0.8703, 0.3041], ["O", 0.037, 0.1485, 0.5227], ["O", 0.8541, 0.3205, 0.5084], ["O", 0.452, 0.6678, 0.8452], ["O", 0.7979, 0.358, 0.0546], ["Si", 0.5634, 0.3117, 0.3288], ["Si", 0.3506, 0.3747, 0.0166], ["O", 0.7564, 0.5521, 0.4366], ["O", 0.635, 0.6665, 0.5784], ["Si", 0.0626, 0.1219, 0.0533], ["O", 0.8211, 0.7368, 0.854], ["Si", 0.6215, 0.1907, 0.6998], ["Si", 0.495, 0.8286, 0.3097], ["O", 0.8232, 0.8052, 0.4418], ["O", 0.2572, 0.9951, 0.2598], ["O", 0.6332, 0.3027, 0.7806], ["O", 0.5065, 0.9646, 0.3194]]}, "structure_after_r2scan": {"lattice_angstrom": [[12.155, -0.023, -0.185], [-0.023, 11.737, -0.014], [-0.185, -0.014, 11.649]], "sites_fractional": [["Y", 0.3088, 0.6072, 0.7109], ["Si", 0.9471, 0.9346, 0.1822], ["Si", 0.8754, 0.2866, 0.966], ["Si", 0.7458, 0.2391, 0.4831], ["Si", 0.6991, 0.0835, 0.9111], ["O", 0.3398, 0.3334, 0.5301], ["O", 0.8704, 0.0038, 0.5461], ["O", 0.3773, 0.0768, 0.9298], ["Si", 0.732, 0.8224, 0.9315], ["O", 0.2474, 0.8982, 0.9934], ["O", 0.6966, 0.6061, 0.2238], ["O", 0.0958, 0.2925, 0.7718], ["Si", 0.2513, 0.4371, 0.4899], ["O", 0.0713, 0.9231, 0.5523], ["O", 0.444, 0.2758, 0.012], ["O", 0.322, 0.4108, 0.1384], ["O", 0.6452, 0.0762, 0.1995], ["O", 0.5566, 0.6247, 0.0447], ["O", 0.8964, 0.6483, 0.3016], ["Si", 0.1097, 0.7514, 0.7605], ["O", 0.4018, 0.8837, 0.8357], ["Si", 0.7247, 0.5682, 0.5763], ["Si", 0.7943, 0.5608, 0.3112], ["Si", 0.7679, 0.1006, 0.2579], ["O", 0.2002, 0.6931, 0.8402], ["O", 0.215, 0.4708, 0.7716], ["Y", 0.0473, 0.4958, 0.8756], ["O", 0.0611, 0.5978, 0.0098], ["O", 0.7964, 0.1762, 0.9282], ["Si", 0.3345, 0.3659, 0.2695], ["O", 0.226, 0.8413, 0.4256], ["Si", 0.8695, 0.7097, 0.7393], ["Si", 0.9998, 0.0349, 0.5752], ["O", 0.6665, 0.46, 0.6336], ["O", 0.6047, 0.5107, 0.8518], ["O", 0.1305, 0.4081, 0.5295], ["O", 0.6747, 0.8913, 0.5626], ["Si", 0.638, 0.6938, 0.1354], ["O", 0.6975, 0.1773, 0.5949], ["Y", 0.11, 0.7703, 0.0341], ["O", 0.3678, 0.7998, 0.2706], ["Si", 0.5955, 0.4251, 0.7422], ["O", 0.7522, 0.9588, 0.9392], ["Si", 0.4958, 0.7999, 0.8], ["Si", 0.2168, 0.3349, 0.8003], ["O", 0.8618, 0.8231, 0.6646], ["O", 0.8243, 0.6005, 0.6675], ["O", 0.6507, 0.3281, 0.4316], ["O", 0.3156, 0.2655, 0.7438], ["Si", 0.7719, 0.3386, 0.1835], ["Si", 0.249, 0.8592, 0.288], ["O", 0.9534, 0.8541, 0.0737], ["O", 0.5204, 0.7797, 0.4362], ["O", 0.6394, 0.3316, 0.2065], ["O", 0.4611, 0.3926, 0.3124], ["O", 0.0377, 0.7228, 0.4587], ["Si", 0.8078, 0.8839, 0.5517], ["O", 0.2427, 0.3388, 0.9405], ["O", 0.4272, 0.0952, 0.1458], ["O", 0.058, 0.0543, 0.9371], ["O", 0.7196, 0.7667, 0.057], ["O", 0.171, 0.7526, 0.6353], ["O", 0.2996, 0.5545, 0.5415], ["O", 0.8235, 0.2135, 0.2065], ["O", 0.8293, 0.9879, 0.2199], ["O", 0.3048, 0.2288, 0.2694], ["O", 0.57, 0.7815, 0.2121], ["O", 0.06, 0.8655, 0.8163], ["Si", 0.4021, 0.3022, 0.6484], ["Si", 0.4647, 0.1409, 0.0091], ["Si", 0.3076, 0.9615, 0.8947], ["O", 0.9106, 0.3742, 0.8701], ["O", 0.0126, 0.0588, 0.7145], ["O", 0.5904, 0.1109, 0.9881], ["O", 0.4946, 0.8043, 0.6606], ["O", 0.9876, 0.2355, 0.0345], ["O", 0.4909, 0.1995, 0.6436], ["Si", 0.5107, 0.5715, 0.9263], ["Si", 0.1297, 0.81, 0.5105], ["Si", 0.5278, 0.0777, 0.2548], ["Y", 0.0147, 0.2977, 0.5959], ["O", 0.6436, 0.0798, 0.7816], ["O", 0.4649, 0.4199, 0.6996], ["O", 0.9988, 0.6677, 0.7583], ["O", 0.1631, 0.7992, 0.2058], ["O", 0.1959, 0.1453, 0.0936], ["O", 0.6142, 0.8136, 0.8599], ["O", 0.7525, 0.1321, 0.3913], ["O", 0.4091, 0.4864, 0.9473], ["O", 0.2539, 0.4337, 0.3494], ["O", 0.22, 0.0077, 0.7944], ["O", 0.8254, 0.4349, 0.268], ["Si", 0.9368, 0.76, 0.372], ["Si", 0.2823, 0.1147, 0.1964], ["Si", 0.5826, 0.7904, 0.5586], ["Si", 0.0886, 0.0034, 0.8151], ["O", 0.5171, 0.1863, 0.3341], ["O", 0.0239, 0.0478, 0.1635], ["O", 0.9796, 0.867, 0.3013], ["O", 0.0404, 0.1434, 0.5104], ["O", 0.8533, 0.3078, 0.5176], ["O", 0.4567, 0.6679, 0.8357], ["O", 0.7998, 0.3626, 0.0526], ["Si", 0.5688, 0.3139, 0.3221], ["Si", 0.3532, 0.3778, 0.0104], ["O", 0.7584, 0.554, 0.4449], ["O", 0.6383, 0.6703, 0.5865], ["Si", 0.0635, 0.1234, 0.0569], ["O", 0.8159, 0.7417, 0.8606], ["Si", 0.6159, 0.1861, 0.6975], ["Si", 0.4911, 0.8275, 0.3098], ["O", 0.8302, 0.8015, 0.4435], ["O", 0.2651, 0.9997, 0.2658], ["O", 0.6334, 0.2989, 0.7792], ["O", 0.5023, 0.9646, 0.3219]]}, "run_times": ["r²SCAN and HSE06 on the channel's crystal in our DFT code (8 atoms): 8 s on 16 vCPUs (Intel Xeon).", "melt, quench and vibrations of the glass with PET-MAD, 6 runs (115 atoms): 2,351 to 2,452 s each on 4 vCPUs (AMD EPYC).", "r²SCAN relaxation of the glass in our DFT code, 6 runs (115 atoms): 103 to 440 s each on 16 vCPUs (AMD EPYC).", "levels of the glass in our DFT code, once with HSE06 and twice with dielectric-dependent PBE0, 6 runs (115 atoms): 226 to 365 s each on 16 vCPUs (AMD EPYC).", "melt and quench of the insulator on the channel with PET-MAD, 10 runs (286 atoms): 726 to 3,423 s each on 16 vCPUs (AMD EPYC, Intel Xeon).", "r²SCAN relaxation of the stack in our DFT code, 10 runs (382 atoms): 170 to 627 s each on 16 vCPUs (AMD EPYC, Intel Xeon)."]}